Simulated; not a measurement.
{"formula": "Ba2Ni2Si", "space_group": "R-3m", "property": "a calculation that gave no result", "of": {"calculation": "magnetocrystalline anisotropy", "settings": {"functional": "r2SCAN", "self-consistent": false}}, "method": {"name": "magnetocrystalline anisotropy, for the crystal as relaxed in r²SCAN+rVV10", "program": "dft"}, "notes": ["The remaining notes are on the crystal's structure and ground state.", "r²SCAN+rVV10 can give a metal moments that are too large, or that the real one lacks, and can choose the wrong order."], "caution": "The crystal's structure or ground state is in some doubt; see the notes after the results.", "structure": {"cell": {"a": 4.054, "c": 27.666}, "sites": [["Ba", "6c", 0, 0, 0.4278], ["Ni", "6c", 0, 0, 0.3184], ["Si", "3a", 0, 0, 0]], "relaxed_in": "r²SCAN+rVV10", "starting_structure": "a calculated one from the Alexandria database"}, "ground_state": {"method": "r²SCAN+rVV10", "program": "dft", "energy_above_hull_meV_per_atom": 21, "magnetic_order": "ferromagnetic", "kind_of_order_is_decided_in_this_method": false}, "notes_on_the_results": {"notes": ["The anisotropy is not settled, since the spins' response to spin–orbit coupling could not be solved.", "The remaining notes are on the crystal's structure and ground state.", "The magnetic order is undecided, since a rougher run with opposed spins, which are slight within the atomic spheres, ended near or below parallel spins and wasn't followed up."]}, "run_times": {"this_calculation": ["r²SCAN single point with force-theorem magnetic anisotropy, stopped by an error (5 atoms, 392 k-points, spin-polarised): 21 s on 16 vCPUs (AMD EPYC)."]}}